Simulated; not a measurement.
{"series": "Ag adatoms on Ru(0001), under strain", "what_changes": "the biaxial strain", "about": "These values are gathered from the members' own records, and the series may have further members that aren't given here. A pair of members is compared in the methods that have both. The methods disagree on it if two put it in opposite orders, each by more than any stated margin, and it's otherwise too close to tell if one is within that margin. Signs are counted likewise. A percentage is null where the mean size is within the margin. Agreement between methods doesn't show that they're right.", "quantities": [{"quantity": "barrier for hopping, in the easiest direction, in eV", "methods_and_checks": [{"for": ["3% of biaxial compression", "1.5% of biaxial compression", "1.5% of biaxial tension", "3% of biaxial tension"], "about": "Plane-wave PAW in the DFT code. Sites and paths were searched on a learned potential that was corrected to each member's first method, and were converged in every semilocal one, while any hybrid's values are single points. A barrier for hopping is the highest saddle on the lowest route that was found from the adatom's lowest site to a copy of it, less that site's energy. On flat faces, mostly of metals, r²SCAN+rVV10's barriers have a median error of 26% against 87 measurements, which misses our mark of 20%. No strained, capped, alloyed or partly covered metal was among them."}, {"for": ["no strain"], "about": "Plane-wave PAW in the DFT code. Sites and paths were searched on a learned potential that was corrected to each member's first method, and were converged in every semilocal one, while any hybrid's values are single points. A barrier for hopping is the highest saddle on the lowest route that was found from the adatom's lowest site to a copy of it, less that site's energy. On flat faces, mostly of metals, r²SCAN+rVV10's barriers have a median error of 26% against 87 measurements, which misses our mark of 20%."}], "members": [{"member": "3% of biaxial compression", "r²SCAN+rVV10": 0.062, "PBEsol": 0.066, "RPBE": 0.051}, {"member": "1.5% of biaxial compression", "note": "Its own record lists a doubt.", "r²SCAN+rVV10": 0.065, "PBEsol": 0.069, "RPBE": 0.051}, {"member": "no strain", "note": "Its own record lists a doubt.", "r²SCAN+rVV10": 0.07, "PBEsol": 0.075, "RPBE": 0.055}, {"member": "1.5% of biaxial tension", "note": "Its own record lists a doubt.", "r²SCAN+rVV10": 0.075, "PBEsol": 0.081, "RPBE": 0.058}, {"member": "3% of biaxial tension", "r²SCAN+rVV10": 0.079, "PBEsol": 0.085, "RPBE": 0.06}], "agreement": {"margin": 0.02, "all methods": {"on_each_member's_sign": {"agree": 5, "disagree": 0}, "on_each_pair's_order": {"agree": 0, "disagree": 0, "too_close_to_tell": 10}}, "PBEsol against r²SCAN+rVV10": {"on_each_member's_sign": {"agree": 5, "disagree": 0}, "on_each_pair's_order": {"agree": 0, "disagree": 0, "too_close_to_tell": 10}, "mean_difference": 0.005, "mean_absolute_difference_as_percent_of_the_mean_size": 7.1, "mean_absolute_difference_in_changes_between_members_as_percent_of_their_mean_size": null}, "RPBE against r²SCAN+rVV10": {"on_each_member's_sign": {"agree": 5, "disagree": 0}, "on_each_pair's_order": {"agree": 0, "disagree": 0, "too_close_to_tell": 10}, "mean_difference": -0.0152, "mean_absolute_difference_as_percent_of_the_mean_size": 21.7, "mean_absolute_difference_in_changes_between_members_as_percent_of_their_mean_size": null}}}, {"quantity": "adsorption energy, in eV", "methods_and_checks": ["Plane-wave PAW in the DFT code. Sites and paths were searched on a learned potential that was corrected to each member's first method, and were converged in every semilocal one, while any hybrid's values are single points. An adsorption energy is from the clean slab and the free atom, and is negative where the atom binds. Against 26 measured adsorption energies of metal atoms, nearly all on metals, r²SCAN+rVV10's median error is 26% (0.53 eV; always guessing the measured median gives 15%), and it binds too strongly in 21. That misses our mark of 10%."], "members": [{"member": "3% of biaxial compression", "r²SCAN+rVV10": -2.969, "PBEsol": -2.897, "RPBE": -2.106}, {"member": "1.5% of biaxial compression", "note": "Its own record lists a doubt.", "r²SCAN+rVV10": -2.996, "PBEsol": -2.933, "RPBE": -2.129}, {"member": "no strain", "note": "Its own record lists a doubt.", "r²SCAN+rVV10": -3.012, "PBEsol": -2.955, "RPBE": -2.142}, {"member": "1.5% of biaxial tension", "note": "Its own record lists a doubt.", "r²SCAN+rVV10": -3.03, "PBEsol": -2.975, "RPBE": -2.158}, {"member": "3% of biaxial tension", "r²SCAN+rVV10": -3.028, "PBEsol": -2.979, "RPBE": -2.16}], "agreement": {"margin": 0.02, "all methods": {"on_each_member's_sign": {"agree": 5, "disagree": 0}, "on_each_pair's_order": {"agree": 6, "disagree": 0, "too_close_to_tell": 4}}, "PBEsol against r²SCAN+rVV10": {"on_each_member's_sign": {"agree": 5, "disagree": 0}, "on_each_pair's_order": {"agree": 6, "disagree": 0, "too_close_to_tell": 4}, "mean_difference": 0.0592, "mean_absolute_difference_as_percent_of_the_mean_size": 2.0, "mean_absolute_difference_in_changes_between_members_as_percent_of_their_mean_size": 35.1}, "RPBE against r²SCAN+rVV10": {"on_each_member's_sign": {"agree": 5, "disagree": 0}, "on_each_pair's_order": {"agree": 6, "disagree": 0, "too_close_to_tell": 4}, "mean_difference": 0.868, "mean_absolute_difference_as_percent_of_the_mean_size": 28.9, "mean_absolute_difference_in_changes_between_members_as_percent_of_their_mean_size": 13.6}}}]}